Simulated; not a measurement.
{"film": "amorphous In–Ga–Zn oxide (In:Ga:Zn = 1:1:4)", "defect": "one added H", "method": "Plane-wave PAW DFT in VASP 6.6.1, with the potentials In_d, Ga_d_GW, Zn, O and H, at 450 eV, in a periodic amorphous cell of about 72 metal atoms, made self-consistent at the one k-point (¼, ¼, ¼). Each run begins with a rough one in PBEsol, which in a charged cell gives a BRMIX warning, as it starts from neutral atoms. Every run is a single point at a structure that r²SCAN relaxed in our DFT code, in a cell that a learned potential had quenched. A defect's structure is a minimum from a search about one site. It needn't be the lowest there, nor its charge the stable one. The cell has one defect for about 100 O, and a uniform background cancels any charge. Its O are matched to the perfect film's by the least movement, which also names any vacant site, and a distance from the defect is from the nearest of that site and its H. r²SCAN and LAK are meta-GGAs, and HSE06 is a screened hybrid. A shift is a core electron's binding energy, as XPS sees it, less its element's mean in the perfect cell. An initial-state shift has no hole, and is that of the depth of r²SCAN's 1s level, for the metals too. A shift with the hole comes from the cost in total energy of taking an electron from one atom's O 1s, In 3d, Ga 2p or Zn 2p shell and out of the cell, while the valence electrons relax, without spin, and the atoms and the other core electrons are held. That cost less the 1s level's depth is set against its mean over eight O, or two atoms of that metal, drawn at random from the perfect cell, and the difference is added to the initial-state shift. A defect's cell is aligned with the perfect one on the levels of the half of the atoms that lie furthest from the defect. The atoms described are any hydroxyl's O, the nearest metal to any H on metal and, where electrons are trapped, the nearby metal or pair of metals whose spheres gain most s electrons in r²SCAN. Beside an H, those must also match the metals that hold the electrons in our DFT code. If that leaves no O or no metal, the most changed one is added, which is that within 4 Å whose 1s level the defect moves most, up or down. In, Ga and Zn count as bonded to O within 2.65, 2.35 and 2.5 Å, and to H within 2.45, 2.2 and 2.25, and H to O within 1.3.", "film's_making": "The film is modelled by 6 cubic, periodic and stoichiometric cells of 156 atoms, with no surface and no hydrogen of their own. A learned potential cooled each from a melt, at 10 K/ps from 1,900 to 700 K, at no pressure. 2 more of this film's cells were dropped for beginning to crystallise. r²SCAN relaxed the cells to zero pressure, though a cube keeps a shear stress of about 1 GPa, and aged them: it put a vacancy (neutral, and +2) or a proton at each O, or a hydride beside each metal atom, relaxed, undid that and relaxed again, and kept any form that was over 0.04 eV lower with no O–O or metal–metal bond. A wider search can still find lower ones. A sputtered or ALD film isn't made so, and its structure may differ.", "known_errors": "An initial-state shift can have the wrong sign beside a defect: in our first 450 or so defects, r²SCAN's hole added 0.4 to 1.0 eV at a hydroxyl, and took 0.3 to 1.0 eV from a metal with trapped electrons, 0.2 ± 0.1 from a hydride's metal and 0.1 ± 0.2 from an O beside a vacancy. Beside a charged defect that was alone, with no free carriers, the shifts would be roughly 0.2 eV higher for each positive charge and lower for each negative one, which can be 100% of them, and that isn't added. The few drawn atoms leave the zero of the shifts with a hole unsure by about 0.04 eV, or 8% of a shift of 0.5 eV. In five defects' cells, a cutoff of 600 eV or four k-points moved r²SCAN's shifts by at most 0.01 eV, or 2% of their mean size. Between gases, such shifts were within about 5% of those of PySCF with all electrons, though each metal had only two or three gases. No larger cell was tried, and no second code has repeated a film.", "lab_check": "Against hydroxyls' measured O 1s shifts in eight crystalline hydroxides and oxyhydroxides, r²SCAN's were 14% (0.16 eV) off on average, mostly too small, which passes our bar of 25%. LAK's and HSE06's were 12% off. In amorphous InGaZnO₄, ZnGa₂O₄ and ZnAl₂O₄, seven separations of O 1s from a metal's line, less the same in that metal's own oxide, were 92% (0.23 eV) off in r²SCAN, which misses that bar, though the sources themselves scatter by 0.1 to 0.3 eV. The shifts of metal–metal bonds in GaSe and InSe had the right sign and were 33% too small, but are too few for a test. No shift at a vacancy or a hydride was checked.", "series": "XPS shifts: added H atoms in amorphous In–Ga–Zn oxide (In:Ga:Zn = 1:1:4)", "cell": {"name": "cell 4, site 133", "atoms_with_no_defect": "In12 Ga12 Zn48 O84", "side_Å": 12.52, "film's_density_g/cm³": 5.7}, "charge": "−1", "hydrogen_is": "H on metal", "atoms_within_4_Å_of_the_defect_or_described_below,_by_their_numbers_in_this_cell,_xyz_in_Å": "H 156: 0.00 0.00 0.00; Zn 56: 1.17 0.83 -0.82; In 0: -0.86 -1.74 -0.64; Zn 46: -2.01 0.95 1.02; O 104: -0.57 -0.46 -2.44; O 135: 1.93 1.64 0.81; O 85: -0.08 -2.44 1.30; O 111: -2.69 -0.67 0.17; O 124: -2.21 1.77 -0.85; Zn 48: -1.07 1.50 -2.46; O 84: 2.59 -1.69 0.11; O 121: -0.96 2.05 2.21; O 133: 0.63 2.39 -2.07; Ga 13: 0.74 2.72 1.67; Zn 37: 3.15 -0.22 1.25; O 82: 0.55 -3.01 -1.71; O 106: 2.93 1.04 -1.65; Ga 23: 1.66 -2.98 1.01; Zn 49: 1.14 -0.68 -3.35; Zn 70: -0.99 -1.86 2.95; Ga 16: -3.56 0.43 -1.09; O 130: 2.35 -0.50 2.96", "about_this_form": ["This form came from a search for H on metal, which usually isn't the lowest at this charge: in r²SCAN a hydroxyl beside a metal–metal bond is often lower."], "atoms": [{"line": "O 1s of atom 124", "is": "the most changed O within 4 Å", "neighbours_(and_how_many_O_each_metal_has)": "Ga at 1.92 Å (4 O), Zn at 1.94 Å (4 O), Zn at 1.99 Å (4 O), Zn at 2.06 Å (4 O)", "from_the_defect_Å": 2.96, "in_the_perfect_film": "Ga at 1.84 Å (4 O), Zn at 1.91 Å (4 O), Zn at 1.94 Å (4 O)", "moved_from_there_Å": 0.21, "initial-state_shift_in_r²SCAN_eV": 0.18, "of_which_the_change_from_the_perfect_film_eV": 0.55, "shift_with_the_hole_eV": {"r²SCAN": 0.33, "LAK": 0.33, "HSE06": 0.33}}, {"line": "Zn 2p of atom 56", "is": "the nearest metal to an H on metal", "neighbours": "O at 1.96, 1.97 and 2.08 Å; H at 1.65 Å; nearest metal Zn at 2.87 Å", "from_the_defect_Å": 1.65, "in_the_perfect_film": "O at 1.92, 1.96, 1.96 and 2.08 Å; nearest metal Zn at 2.76 Å", "moved_from_there_Å": 0.29, "initial-state_shift_in_r²SCAN_eV": 0.64, "of_which_the_change_from_the_perfect_film_eV": 0.54, "shift_with_the_hole_eV": {"r²SCAN": 0.24, "LAK": 0.23, "HSE06": 0.2}}], "other_atoms_within_4_Å": {"columns": "the atom (and its neighbours), its distance from the defect in Å, its initial-state shift in r²SCAN, and the change in that from the perfect film, in eV", "rows": ["In 0 (5 O and 1 H, was 5 O) 2.04 0.17 -0.03", "Zn 46 (4 O) 2.45 0.72 0.22", "O 104 (InZn3) 2.54 0.04 -0.51", "O 135 (InGaZn2) 2.66 -0.09 -0.25", "O 85 (InGaZn2, was InGaZn) 2.76 0.09 -0.02", "O 111 (In2GaZn) 2.78 0.28 -0.23", "Zn 48 (4 O) 3.08 -0.11 -0.07", "O 84 (InGaZn) 3.09 -0.38 0.07", "O 121 (GaZn3) 3.17 0.93 0.09", "O 133 (Zn4) 3.23 0.03 0.17", "Ga 13 (4 O) 3.27 0.02 -0.11", "Zn 37 (4 O) 3.40 -0.07 0.12", "O 82 (In3Zn) 3.50 -0.31 -0.01", "O 106 (InZn3) 3.53 -0.26 0.04", "Ga 23 (4 O) 3.56 0.11 0.03", "Zn 49 (4 O) 3.61 0.29 0.03", "Zn 70 (4 O) 3.62 0.33 0.14", "Ga 16 (4 O) 3.75 -0.13 0.21", "O 130 (InZn2) 3.82 -0.49 0.06"]}, "initial-state_shifts_in_r²SCAN_of_the_cell's_84_O": {"mean_change_from_the_perfect_film_of_the_11_within_4_Å_eV": 0.0, "greatest_eV": {"here": 1.46, "at_the_same_sites_in_the_perfect_film": 1.42}, "number_over_+0.8_eV": {"here": 3, "at_the_same_sites_in_the_perfect_film": 3}}, "rough_addition_to_the_shifts_beside_the_defect_if_it_were_alone,_with_no_background_or_free_carriers,_as_a_point_charge_in_the_film's_calculated_static_permittivity_eV": -0.22, "mean_seconds_for_one_hole_on_16_vCPUs,_with_the_last_two_starting_from_r²SCAN's_orbitals": {"the start in PBEsol": 242, "r²SCAN": 368, "LAK": 424, "HSE06": 2630}, "run_times": ["r²SCAN ground state, with core levels and field gradients, in VASP, 2 runs (156 to 157 atoms): 620 to 666 s each on 16 vCPUs (AMD EPYC).", "single points with a core hole in r²SCAN, then LAK, then HSE06, in VASP, 2 runs (157 atoms): 2,812 to 4,519 s each on 16 vCPUs (AMD EPYC, Intel Xeon).", "LAK ground state, with core levels and field gradients, in VASP (157 atoms): 498 s on 16 vCPUs (Intel Xeon).", "HSE06 ground state, with core levels and field gradients, in VASP (157 atoms): 2,945 s on 16 vCPUs (AMD EPYC)."]}